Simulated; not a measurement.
{"formula": "GdB2", "space_group": "P6/mmm", "property": "orbital make-up of the electronic states", "method": {"name": "r²SCAN, with Löwdin's projections of the states", "program": "our DFT code", "known_error": "In our tests on 61 crystals, our DFT code and VASP agreed within 0.05 eV on a centre and 1 point on a share nine times in ten, but another choice of orbitals often changes a share by 10 to 60% of itself, and typically moves a centre by 0.1 eV, or by 0.3 for an early metal's d and 0.7 for a metal's p."}, "notes": ["Our DFT code projects the states on free atoms' orbitals, made orthogonal by Löwdin's method, and our own script averages over energy, so counts and shares are approximate.", "A shell's centre is the mean energy of the middle 80% of its filled states, over all its element's atoms, and its marks are the means around their 10% and 90% points. Its count includes its share of the bonds, so a formally empty shell has one too.", "r²SCAN puts Gd's filled 4f states about 3 eV too high, and its empty ones too low.", "Energies are from the Fermi level, and states are counted down to −12 eV, or −17 for Gd 5d and B 2p. A shell may have gaps between its marks, so its centre is a mean and needn't be a level. Weight in a distant band can pull a mark far out, and the centre too.", "Densities of states are of both spins, and are converged to about 5%, except beside narrow peaks and in dips. Those at the Fermi level are averaged over about 0.1 eV, so beside a steep edge they take in its tail.", "The rest of the states lies in shells that aren't named, such as most elements' outer s, or in no orbital, as between the atoms. Most metals' empty p shells aren't projected on, so their neighbours' counts and shares take in part of that weight.", "The d shell of Gd is wide enough to take in part of the neighbours' states, so its weight in the filled states and at the Fermi level can be too high.", "These states are calculated without spin–orbit coupling, which would split Gd 4f.", "The remaining notes are on the crystal's structure and ground state.", "The measured crystal that matches it was made under high pressure, and may be only metastable at normal pressure.", "r²SCAN can choose the wrong magnetic order in a metal."], "structure": {"cell": {"a": 3.296, "c": 3.966}, "sites": [["Gd", "1a", 0, 0, 0], ["B", "2d", "1/3", "2/3", 0.5]], "relaxed_in": "r²SCAN", "starting_structure": "a measured one from the Crystallography Open Database"}, "values": {"filled_shells": {"Gd 5d": {"electrons_per_atom": 2.1, "centre_eV": -2.84, "lower_mark_eV": -8.3, "upper_mark_eV": -0.4}, "Gd 4f": {"electrons_per_atom": 7.0, "centre_eV": -4.14, "lower_mark_eV": -4.3, "upper_mark_eV": -4.0}, "B 2p": {"electrons_per_atom": 2.4, "centre_eV": -2.9, "lower_mark_eV": -7.1, "upper_mark_eV": -0.8}}, "states_at_the_fermi_level_per_eV_per_atom": 0.42, "mean_states_per_eV_per_atom_in_ranges_from_the_fermi_level": {"−1.5 to 0 eV": 0.46, "−0.3 to 0 eV": 0.42, "0 to 0.3 eV": 0.35, "0 to 1.5 eV": 0.21}, "shares_at_the_fermi_level_percent": {"Gd 5d": 49, "B 2p": 43, "Gd 4f": 3, "the rest": 5}, "states_at_the_fermi_level_per_eV_per_atom_of_its_element": {"Gd 5d": 0.62, "Gd 4f": 0.04, "B 2p": 0.27}}, "ground_state": {"method": "r²SCAN", "program": "our DFT code", "energy_above_hull_meV_per_atom": 64, "magnetic_order": "ferromagnetic"}, "notes_on_the_results": {"notes": ["Within 1.5 eV of the Fermi level the density of states, per eV and atom and averaged over about 0.1 eV, is highest (0.57) at the lower end of that range. Within 1.5 eV of the Fermi level it is lowest (0.13) at +1.35 eV."]}, "run_times": {"this_property": ["Our DFT code, r²SCAN single point with density of states, 2 runs (3 atoms, 8,993-point k-mesh for the density of states, spin-polarised): 18 s (1,296 k-points) and 35 s (5,054 k-points) on 4 vCPUs (AMD EPYC)."]}}